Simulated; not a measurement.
{"series": "The Σ31 (7-32)[11-2] symmetric tilt boundary in fcc crystals", "what_changes": "the crystal", "about": "These values are gathered from the members' own records, and the series may have further members that aren't given here. A pair of members is compared in the methods that have both. The methods disagree on it if two put it in opposite orders, each by more than any stated margin, and it's otherwise too close to tell if one is within that margin. Signs are counted likewise. A percentage is null where the mean size is within the margin. Agreement between methods doesn't show that they're right.", "quantities": [{"quantity": "the boundary's energy, in J/m²", "methods_and_checks": ["DFT at 0 K in the DFT code, on the lowest form that a search with potentials found, but for any that was set aside. r²SCAN relaxed it, and PBEsol and RPBE are single points, scaled to their own bulk volumes. The parted faces keep the boundary's repeat, with no larger reconstruction, and may keep part of the boundary. This sort missed its lab check, of clean boundaries in metals. The median of three of our higher-energy boundaries stood for a polycrystal. The energies were measured hot, and ours are at 0 K. Works of separation are unchecked."], "members": [{"member": "Al", "r²SCAN": 0.572, "PBEsol": 0.477, "RPBE": 0.424}, {"member": "Cu", "note": "Few or none of the search's random starts led straight to this form, so a lower one may well exist. The grains are distorted even in their middles (an atom's neighbours lie up to 0.15 Å from their places), so the two boundaries interact. ", "r²SCAN": 0.792, "PBEsol": 0.824, "RPBE": 0.646}, {"member": "Ir", "r²SCAN": 1.706, "PBEsol": 1.839, "RPBE": 1.555}, {"member": "Rh", "r²SCAN": 1.34, "PBEsol": 1.471, "RPBE": 1.201}], "agreement": {"margin": 0.02, "all methods": {"on_each_member's_sign": {"agree": 4, "disagree": 0}, "on_each_pair's_order": {"agree": 6, "disagree": 0}}, "PBEsol against r²SCAN": {"on_each_member's_sign": {"agree": 4, "disagree": 0}, "on_each_pair's_order": {"agree": 6, "disagree": 0}, "mean_difference": 0.0502, "mean_absolute_difference_as_percent_of_the_mean_size": 8.9, "mean_absolute_difference_in_changes_between_members_as_percent_of_their_mean_size": 19.8}, "RPBE against r²SCAN": {"on_each_member's_sign": {"agree": 4, "disagree": 0}, "on_each_pair's_order": {"agree": 6, "disagree": 0}, "mean_difference": -0.146, "mean_absolute_difference_as_percent_of_the_mean_size": 13.2, "mean_absolute_difference_in_changes_between_members_as_percent_of_their_mean_size": 1.0}}}, {"quantity": "the work of separation, in J/m²", "methods_and_checks": ["DFT at 0 K in the DFT code, on the lowest form that a search with potentials found, but for any that was set aside. r²SCAN relaxed it, and PBEsol and RPBE are single points, scaled to their own bulk volumes. The parted faces keep the boundary's repeat, with no larger reconstruction, and may keep part of the boundary. This sort missed its lab check, of clean boundaries in metals. The median of three of our higher-energy boundaries stood for a polycrystal. The energies were measured hot, and ours are at 0 K. Works of separation are unchecked."], "members": [{"member": "Al", "r²SCAN": 1.67, "PBEsol": 1.83, "RPBE": 1.37}, {"member": "Cu", "note": "Few or none of the search's random starts led straight to this form, so a lower one may well exist. The grains are distorted even in their middles (an atom's neighbours lie up to 0.15 Å from their places), so the two boundaries interact. ", "r²SCAN": 2.98, "PBEsol": 3.15, "RPBE": 2.08}, {"member": "Ir", "r²SCAN": 4.66, "PBEsol": 4.96, "RPBE": 3.78}, {"member": "Rh", "r²SCAN": 4.11, "PBEsol": 4.46, "RPBE": 3.24}], "agreement": {"margin": 0.04, "all methods": {"on_each_member's_sign": {"agree": 4, "disagree": 0}, "on_each_pair's_order": {"agree": 6, "disagree": 0}}, "PBEsol against r²SCAN": {"on_each_member's_sign": {"agree": 4, "disagree": 0}, "on_each_pair's_order": {"agree": 6, "disagree": 0}, "mean_difference": 0.245, "mean_absolute_difference_as_percent_of_the_mean_size": 7.3, "mean_absolute_difference_in_changes_between_members_as_percent_of_their_mean_size": 6.9}, "RPBE against r²SCAN": {"on_each_member's_sign": {"agree": 4, "disagree": 0}, "on_each_pair's_order": {"agree": 6, "disagree": 0}, "mean_difference": -0.738, "mean_absolute_difference_as_percent_of_the_mean_size": 22.0, "mean_absolute_difference_in_changes_between_members_as_percent_of_their_mean_size": 17.9}}}, {"quantity": "the excess volume, in Å³/Å²", "methods_and_checks": ["DFT at 0 K in the DFT code, on the lowest form that a search with potentials found, but for any that was set aside. r²SCAN relaxed it, and PBEsol and RPBE are single points, scaled to their own bulk volumes. The parted faces keep the boundary's repeat, with no larger reconstruction, and may keep part of the boundary. This sort missed its lab check, of clean boundaries in metals. The median of three of our higher-energy boundaries stood for a polycrystal. The energies were measured hot, and ours are at 0 K. Works of separation are unchecked."], "members": [{"member": "Al", "r²SCAN": 0.3}, {"member": "Cu", "note": "Few or none of the search's random starts led straight to this form, so a lower one may well exist. The grains are distorted even in their middles (an atom's neighbours lie up to 0.15 Å from their places), so the two boundaries interact. ", "r²SCAN": 0.14}, {"member": "Ir", "r²SCAN": 0.26}, {"member": "Rh", "r²SCAN": 0.2}]}]}